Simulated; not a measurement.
{"formula": "CaCo2Zn9", "space_group": "I4_1/amd", "property": "magnetic ground state among collinear orders", "method": {"name": "r²SCAN", "program": "dft", "known_error": "On metals of V to Ni other than oxides and halides in our tests, it told rightly whether a magnet has a net moment or is an antiferromagnet in 82 of 96, made strong magnets' net moments 14% too large on average, and gave moments to 13 of 22 that have no magnetic order. Its competing phases and elements may have used any of our builds. Put on one zero, their energies agreed within 0.13 meV per atom in nine of ten, but about one magnetic run in fifty ended in another state."}, "notes": ["The moments are spins alone, and a site's is that within a sphere whose radius is about 0.4 of its atom's shortest bond.", "r²SCAN puts the magnetic metals Cr, Fe and Co too low in energy beside many of their compounds, so one that has been made can seem unstable, most of all where that element is among its competing phases.", "Plain r²SCAN's moments in the antiferromagnetic metals that we tested were about right where the measured ones are large, but 1 to 2 μB too high where those are about 2 μB or less. Plain r²SCAN also gives moments, small or large, to many metals that have no magnetic order."], "caution": "Some of these results are doubtful; see the notes after them.", "structure": {"origin_choice": 2, "cell": {"a": 10.337, "c": 6.705}, "sites": [["Ca", "4a", 0, 0.75, 0.125], ["Co", "8d", 0, 0, 0.5], ["Zn", "4b", 0, 0.25, 0.375], ["Zn", "32i", 0.1219, 0.0435, 0.19]], "relaxed_in": "r²SCAN", "starting_structure": "a calculated one from the Alexandria database"}, "values": {"magnetic_order": "antiferromagnetic", "kind_of_order_is_decided_in_this_method": true, "net_moment_μB_per_formula_unit": 0.0, "site_moments_μB": {"Co": [1.47, -1.47]}, "list_of_orders": [{"order": "the ground state's order (spins opposed in all of the Co–Co pairs at 4.03 Å and none at 5.19 Å)", "energy_meV_per_magnetic_atom": -32}, {"order": "spins opposed in 3/4 of the Co–Co pairs at 4.03 Å and 1/4 at 5.19 Å", "energy_meV_per_magnetic_atom": -25}, {"order": "spins opposed in half of the Co–Co pairs at 4.03 Å and all at 5.19 Å", "energy_meV_per_magnetic_atom": -16.4}, {"order": "spins opposed in half of the Co–Co pairs at 4.03 Å and half at 5.19 Å", "energy_meV_per_magnetic_atom": -14.7}, {"order": "parallel spins", "energy_meV_per_magnetic_atom": 0}]}, "ground_state": {"method": "r²SCAN", "program": "dft", "energy_above_hull_meV_per_atom": 53}, "notes_on_the_results": {"notes": ["By their coarse meshes of k-points, the list's energies can be several meV off.", "Spins are opposed in all of the Co–Co pairs at 4.02 Å and in none at 5.17 Å. The spins form alternating (100) layers, 2.6 Å apart.", "This is the lowest state found from 11 collinear starts. The list's distances and energies, per Co, are from rougher runs with fewer k-points, on the structure relaxed from parallel spins. With the two compared states relaxed and with the full k-points, this state lies 35 meV per Co below parallel spins. The list leaves out further states, from −11.1 up."]}}